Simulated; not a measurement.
{"material": "amorphous Fe₇₃Ni₁₄P₁₃", "nominal_atomic_percent": {"Fe": 73.0, "Ni": 14.0, "P": 13.0}, "how_its_cells_were_made": "The learned potential PET-OMat-S 1.0 cooled 4 melts of about 100 atoms (starting temperature 1500 to 1800 K) at 17 to 19 K/ps, with its pressure corrected to DFT's, to 45% of their starting temperature, and then to 300 K in a few ps. VASP, in r²SCAN at one k-point, with collinear spin from a ferromagnetic start, then relaxed each glass's atoms and volume at 0 K. So fast a quench leaves more disorder than a real glass has, and the composition may really crystallise or unmix.", "cell": "Number 3 of 4. One cell's values scatter about the glass's.", "atoms_in_the_cell": {"Fe": 71, "Ni": 14, "P": 12}, "structure": {"method": "A learned potential's quench, relaxed in r²SCAN by VASP.", "cubic_cell_side_angstrom": 10.467, "positions_angstrom": {"Fe": [[9.1, 2.93, 2.93], [4.15, 7.16, 1.54], [9.08, 0.85, 9.8], [4.5, 2.69, 8.63], [7.98, 9.08, 10.01], [3.88, 0.85, 10.29], [10.28, 4.33, 4.91], [9.26, 0.47, 3.84], [2.47, 4.06, 4.18], [6.49, 5.47, 4.56], [0.86, 10.24, 2.78], [9.96, 0.9, 7.3], [3.62, 3.48, 6.43], [5.29, 3.26, 4.65], [1.03, 0.54, 5.44], [8.79, 4.81, 0.91], [2.71, 9.74, 4.29], [1.41, 9.28, 7.07], [4.53, 4.9, 2.61], [6.21, 4.09, 6.77], [5.18, 9.14, 0.25], [7.53, 1.15, 5.72], [6.22, 6.64, 6.69], [6.27, 5.52, 0.55], [6.27, 9.24, 6.24], [3.6, 4.91, 10.33], [0.57, 6.38, 4.06], [2.02, 7.13, 0.22], [8.72, 5.62, 3.33], [1.18, 2.9, 6.33], [1.17, 0.47, 9.43], [2.65, 3.27, 1.81], [8.08, 7.49, 1.44], [9.8, 9.27, 8.44], [4.33, 5.59, 5.47], [5.28, 1.61, 6.44], [2.41, 2.65, 9.98], [1.88, 5.43, 6.18], [7.8, 7.55, 4.9], [1.98, 6.65, 8.32], [3.31, 9.28, 8.91], [10.42, 6.68, 1.57], [6.01, 8.44, 8.62], [7.78, 10.15, 1.71], [4.87, 7.92, 4.57], [5.14, 0.32, 4.29], [8.19, 7.76, 7.57], [9.89, 6.97, 9.55], [7.8, 3.52, 4.9], [1.04, 2.19, 3.57], [10.35, 7.22, 6.54], [2.65, 1.27, 7.63], [5.31, 3.07, 0.47], [7.06, 2.4, 8.44], [2.36, 7.67, 5.51], [1.78, 8.03, 2.68], [0.9, 4.86, 10.31], [8.5, 5.55, 6.16], [4.08, 7.81, 7.11], [6.86, 4.02, 2.52], [9.08, 9.46, 5.93], [4.19, 5.41, 7.86], [6.5, 0.68, 10.06], [3.17, 1.05, 2.67], [8.96, 3.24, 7.1], [2.21, 4.13, 8.25], [10.22, 9.09, 0.74], [2.23, 5.61, 1.94], [7.62, 10.43, 7.88], [7.78, 2.36, 0.89], [5.09, 0.14, 8.24]], "Ni": [[5.5, 0.61, 1.76], [10.44, 5.07, 7.84], [0.36, 4.4, 2.43], [7.02, 1.65, 3.33], [7.96, 5.11, 8.64], [9.47, 8.42, 3.21], [3.12, 1.67, 5.06], [3.79, 10.01, 6.3], [4.26, 7.1, 9.58], [0.06, 2.67, 0.69], [2.44, 9.54, 0.84], [0.4, 2.64, 8.64], [7.3, 9.71, 4.13], [6.04, 8.64, 2.47]], "P": [[1.22, 8.66, 9.35], [7.45, 6.92, 9.71], [1.66, 1.17, 1.12], [5.84, 4.45, 9.11], [9.05, 3.4, 9.53], [6.34, 6.52, 2.61], [3.01, 6.36, 3.85], [9.66, 0.89, 1.66], [4.04, 9.4, 2.44], [0.53, 8.83, 4.73], [9.73, 2.12, 5.23], [4.89, 2.52, 2.63]]}}, "density": {"method": "The volume that VASP's r²SCAN gave after the learned potential's quench.", "known_error": "Against 31 measured amorphous metals it was 3% high on average, and its root-mean-square error in a change was 9%.", "g_per_cm3": 7.47}}